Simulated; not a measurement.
{"formula": "POBr3", "space_group": "Pnma", "property": "orbital make-up of the electronic states", "method": {"name": "r²SCAN+rVV10, with Löwdin's projections of the states", "program": "our DFT code", "known_error": "In our tests on 61 crystals, our DFT code and VASP agreed within 0.05 eV on a centre and 1 point on a share nine times in ten, but another choice of orbitals often changes a share by 10 to 60% of itself, and typically moves a centre by 0.1 eV, or by 0.3 for an early metal's d and 0.7 for a metal's p."}, "notes": ["Our DFT code projects the states on free atoms' orbitals, made orthogonal by Löwdin's method, and our own script averages over energy, so counts and shares are approximate.", "A shell's centre is the mean energy of the middle 80% of its filled states, over all its element's atoms, and its marks are the means around their 10% and 90% points. Its count includes its share of the bonds, so a formally empty shell has one too.", "What a shell has below the lowest energy that is counted, as in the 2s bands of N, O and F, is left out, so its count can be short.", "Energies are from the valence-band top, and states are counted down to −12 eV. A shell may have gaps between its marks, so its centre is a mean and needn't be a level. Weight in a distant band can pull a mark far out, and the centre too.", "The shares of the highest filled and the lowest empty state are means over any states that are degenerate with them. Those within 0.3 eV can differ, since a flatter band nearby can outweigh that state.", "These states are calculated without spin–orbit coupling, which would split Br 4p.", "The remaining notes are on the crystal's structure and ground state.", "In a crystal of molecules, the gap in r²SCAN+rVV10 was typically 35 to 45% narrower than by G₀W₀ in our tests."], "caution": "Some of these results are doubtful; see the notes after them.", "values": {"filled_shells": {"P 3p": {"electrons_per_atom": 1.7, "centre_eV": -4.67, "lower_mark_eV": -5.6, "upper_mark_eV": -3.5}, "O 2p": {"electrons_per_atom": 4.9, "centre_eV": -2.36, "lower_mark_eV": -4.8, "upper_mark_eV": -0.6}, "Br 4p": {"electrons_per_atom": 5.1, "centre_eV": -1.63, "lower_mark_eV": -5.0, "upper_mark_eV": -0.3}}, "shares_within_0.3_eV_of_the_valence_band_top_percent": {"Br 4p": 91, "O 2p": 9}, "shares_within_0.3_eV_of_the_conduction_band_bottom_percent": {"Br 4p": 53, "P 3p": 7, "O 2p": 4, "the rest": 37}, "shares_of_the_highest_filled_state_percent": {"Br 4p": 95, "O 2p": 5}, "shares_of_the_lowest_empty_state_percent": {"Br 4p": 51, "O 2p": 4, "P 3p": 3, "the rest": 43}}, "structure": {"cell": {"a": 9.135, "b": 9.71, "c": 6.143}, "sites": [["P", "4c", 0.1954, 0.25, 0.1316], ["O", "4c", 0.3406, 0.25, 0.0292], ["Br", "4c", 0.0186, 0.25, 0.8949], ["Br", "8d", 0.1574, 0.0716, 0.3389]], "relaxed_in": "r²SCAN+rVV10", "starting_structure": "a measured one from the Crystallography Open Database"}, "ground_state": {"method": "r²SCAN+rVV10", "program": "our DFT code", "energy_above_hull_meV_per_atom": 3, "magnetic_order": "none"}, "notes_on_the_results": {"notes": ["The rest of the states lies in shells that aren't named, such as most elements' outer s, or in no orbital, as between the atoms. At the lowest empty state it is so large that the named shells are a poor description.", "The remaining notes are on the crystal's structure and ground state.", "Its volume ends 6% smaller than in the measured structure from which it began. The calculation leaves out thermal and zero-point expansion."]}, "run_times": {"this_property": ["Our DFT code, r²SCAN+rVV10 single point with density of states (20 atoms, 36 k-points, 324-point k-mesh for the density of states): 25 s on 16 vCPUs (AMD EPYC)."]}}